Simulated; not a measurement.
{"formula": "Hf2CoGa3", "space_group": "Cm", "property": "orbital make-up of the electronic states", "method": {"name": "r²SCAN, with Löwdin's projections of the states", "program": "our DFT code", "known_error": "In our tests on 61 crystals, our DFT code and VASP agreed within 0.05 eV on a centre and 1 point on a share nine times in ten, but another choice of orbitals often changes a share by 10 to 60% of itself, and typically moves a centre by 0.1 eV, or by 0.3 for an early metal's d and 0.7 for a metal's p."}, "notes": ["Our DFT code projects the states on free atoms' orbitals, made orthogonal by Löwdin's method, and our own script averages over energy, so counts and shares are approximate.", "A shell's centre is the mean energy of the middle 80% of its filled states, over all its element's atoms, and its marks are the means around their 10% and 90% points. Its count includes its share of the bonds, so a formally empty shell has one too.", "Energies are from the Fermi level, and states are counted down to −12 eV, or −17 for Hf 5d, Ga 4s and Ga 4p. A shell may have gaps between its marks, so its centre is a mean and needn't be a level. Weight in a distant band can pull a mark far out, and the centre too.", "Densities of states are of both spins, and are converged to about 5%, except beside narrow peaks and in dips. Those at the Fermi level are averaged over about 0.1 eV, so beside a steep edge they take in its tail.", "The rest of the states lies in shells that aren't named, such as most elements' outer s, or in no orbital, as between the atoms. Most metals' empty p shells aren't projected on, so their neighbours' counts and shares take in part of that weight.", "These states are calculated without spin–orbit coupling, which would split Hf 5d.", "The remaining notes are on the crystal's structure and ground state.", "r²SCAN puts the magnetic metals Cr, Fe and Co too low in energy beside many of their compounds, so one that has been made can seem unstable, most of all where that element is among its competing phases.", "r²SCAN can give a metal moments that are too large, or that the real one lacks, and can choose the wrong order."], "caution": "The crystal's structure or ground state is in some doubt; see the notes after the results.", "structure": {"cell": {"a": 9.671, "b": 4.143, "c": 6.385, "beta": 130.74}, "sites": [["Hf", "2a", 0, 0, 0], ["Hf", "2a", 0.0829, 0, 0.5843], ["Co", "2a", 0.3718, 0, 0.5937], ["Ga", "2a", 0.3758, 0, 0.1893], ["Ga", "2a", 0.6902, 0, 0.9648], ["Ga", "2a", 0.7144, 0, 0.4236]], "relaxed_in": "r²SCAN", "starting_structure": "a calculated one from the Materials Project"}, "values": {"filled_shells": {"Hf 5d": {"electrons_per_atom": 3.1, "centre_eV": -2.38, "lower_mark_eV": -6.6, "upper_mark_eV": -0.4}, "Co 3d": {"electrons_per_atom": 7.8, "centre_eV": -1.9, "lower_mark_eV": -3.3, "upper_mark_eV": -0.6}, "Ga 4s": {"electrons_per_atom": 1.0, "centre_eV": -7.29, "lower_mark_eV": -10.1, "upper_mark_eV": -3.0}, "Ga 4p": {"electrons_per_atom": 2.4, "centre_eV": -3.53, "lower_mark_eV": -8.0, "upper_mark_eV": -0.9}}, "states_at_the_fermi_level_per_eV_per_atom": 0.43, "mean_states_per_eV_per_atom_in_ranges_from_the_fermi_level": {"−1.5 to 0 eV": 0.75, "−0.3 to 0 eV": 0.52, "0 to 0.3 eV": 0.42, "0 to 1.5 eV": 0.46}, "shares_at_the_fermi_level_percent": {"Hf 5d": 46, "Co 3d": 30, "Ga 4p": 17, "Ga 4s": 2, "the rest": 4}, "states_at_the_fermi_level_per_eV_per_atom_of_its_element": {"Hf 5d": 0.59, "Co 3d": 0.77, "Ga 4s": 0.016, "Ga 4p": 0.15}}, "ground_state": {"method": "r²SCAN", "program": "our DFT code", "energy_above_hull_meV_per_atom": 59, "magnetic_order": "antiferromagnetic"}, "notes_on_the_results": {"notes": ["Within 1.5 eV of the Fermi level the density of states, per eV and atom and averaged over about 0.1 eV, is highest (1.02) at the lower end of that range. Within 1.5 eV of the Fermi level it is lowest (0.40) at +0.35 eV.", "The remaining notes are on the crystal's structure and ground state.", "Learned potentials relaxed some other structures of this formula and put them higher, and DFT didn't calculate them, so one may still be lower.", "In its magnetic order, a distortion shifts atoms by up to 0.02 Å, which is averaged out in the structure that is given."]}, "run_times": {"this_property": ["Our DFT code, r²SCAN single point with density of states (24 atoms, 140 k-points, 819-point k-mesh for the density of states, spin-polarised): 15 min on 16 vCPUs (AMD EPYC)."]}}